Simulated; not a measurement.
{"formula": "K2ScTe3O12", "space_group": "R-3m", "property": "electric field gradients and quadrupole couplings", "method": {"name": "r²SCAN", "program": "dft", "known_error": "In our tests on 74 crystals, none a known magnet or with a U, 83 quadrupole couplings lay typically 10% from the measured ones, but small ones can be far off, and in four salts with nearly degenerate d orbitals Fe's Mössbauer splittings were mostly 1.6 to 3 times too large."}, "notes": ["The gradients are for atoms at rest. Vzz is the tensor's principal value of largest size. A coupling is the size of eQVzz/h, for the isotope's tabulated quadrupole moment Q (Stone, IAEA, INDC(NDS)-0833, 2021). A site's number counts its element's sites in the structure's order.", "Spin–orbit coupling is left out, which can move the gradients at and beside Te. In our tests it moved some heavy elements' by next to nothing, and Bi's in Bi₂Se₃ by over half.", "The gradients are those of the magnetic state, whose order, uneven filling of the orbitals or slight distortion can give a site a gradient or an asymmetry that the structure's symmetry forbids. Where it makes a site's atoms differ, the largest is given. An NQR line leaves out the hyperfine field of that order, which would split it.", "The remaining notes are on the crystal's structure and ground state.", "Without a U, r²SCAN can turn an insulating oxide or halide with moments into a metal.", "r²SCAN can give a metal moments that are too large, or that the real one lacks, and can choose the wrong order."], "caution": "Some of these results are doubtful; see the notes after them.", "structure": {"cell": {"a": 7.249, "c": 17.83}, "sites": [["K", "6c", 0, 0, 0.3691], ["Sc", "3a", 0, 0, 0], ["Te", "9d", 0.5, 0, 0.5], ["O", "18h", 0.1318, 0.8682, 0.187], ["O", "18h", 0.1379, 0.8621, 0.9357]], "relaxed_in": "r²SCAN", "starting_structure": "a calculated one from the Alexandria database"}, "values": {"sites": {"K": {"Vzz_1e21_V_per_m2": -0.09, "asymmetry": 0.0, "isotope": "39K", "quadrupole_coupling_size_MHz": 0.133, "highest_NQR_line_MHz": 0.067}, "Sc": {"Vzz_1e21_V_per_m2": -0.2, "asymmetry": 0.0, "Vzz_axis": "along c", "isotope": "45Sc", "quadrupole_coupling_size_MHz": 1.07, "highest_NQR_line_MHz": 0.229}, "Te": {"Vzz_1e21_V_per_m2": -22.8, "asymmetry": 0.19}, "O1": {"Vzz_1e21_V_per_m2": 12.9, "asymmetry": 0.49, "isotope": "17O", "quadrupole_coupling_size_MHz": 7.99, "highest_NQR_line_MHz": 2.3}, "O2": {"Vzz_1e21_V_per_m2": 12.0, "asymmetry": 0.27, "isotope": "17O", "quadrupole_coupling_size_MHz": 7.43, "highest_NQR_line_MHz": 2.2}}}, "ground_state": {"method": "r²SCAN", "program": "dft", "energy_above_hull_meV_per_atom": 38, "magnetic_order": "ferromagnetic"}, "notes_on_the_results": {"notes": ["At K, Te, O1 and O2, a coarser mesh of k-points may change the gradient by up to a quarter, or by 0.04 × 10²¹ V/m² where it is small.", "The remaining notes are on the crystal's structure and ground state.", "The ground state's Fermi level lies about 0.2 eV below a gap of about 2.4 eV, with 1 hole between them for every 18 atoms."]}, "run_times": {"this_property": ["r²SCAN single point with electric field gradients, 2 runs (18 atoms, spin-polarised): 38 s (7×7×7 k-mesh) and 95 s (9×9×9 k-mesh) on 16 vCPUs (Intel Xeon)."]}}